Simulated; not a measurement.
{"material": "amorphous SiO₂/largely crystalline HfO₂ with an oxide layer of 50% La and 50% Pm", "family": "dipole layers between amorphous silica and largely crystalline hafnia", "design": {"dopant": "La", "codopant": "Pm", "share": 50}, "added_cations_1e14_per_cm2": {"La": 3.63, "Pm": 3.63}, "method": "Learned potentials made this structure. NEP89 quenched the two films, and PET-MAD relaxed them, and then, with every mass set to 25 u, melted the middle of the stack at 5000 K, held it at 3200 K for 4.5 ps, cooled it to 1400 K in 9 ps and then to 100 K, and relaxed it. r²SCAN in our DFT code at 500 eV (PAW, Γ point, dipole correction) then relaxed it for up to 12 steps, towards 0.12 eV/Å. Atoms tagged 0 stayed where the potentials put them, and those tagged 2 moved as one body. The undoped stacks' and crystalline oxides' values were calculated beforehand in our DFT code, with the same PAW files. A threshold shift is the vacuum step of a blank, which is the same stack with a layer of HfO₂, less this stack's. The learned potential is poor for open 4f shells, so it melted La in place of Pm, and only the DFT relaxation tells the two apart. There Pm is trivalent, with its 4f electrons held in the core, so their levels are left out of the gap.", "check_against_measurements": "This method missed its check: for six elements, differences between mean shifts were 0.32 V off, where 0.25 was allowed and predicting no change gives 0.44. That supports a large change's direction, and not its size. The other quantities are unchecked. No measured shift was compared for Pm.", "limits": "There is no silicon channel, gate metal or fixed charge, and the layer was put at the interface by hand. The potentials have no explicit long-range electrostatics. PET-MAD's energies favour large dipoles more than r²SCAN's do, so it probably exaggerates differences between layers. The slab's free faces can set its gap. The melt's height is fixed by an assumed volume for each oxide, which the added thickness mostly repeats.", "note": "This is one small glass. Its step scatters from glass to glass by 0.6 to 1.2 V, depending on the layer, so only the mean of many is a prediction. A state's shares are as our DFT code divides it among the atoms, and another division would give other shares.", "caution": "Some of these results are doubtful; see the notes after them.", "zero_of_the_shifts": "The blank only adds HfO₂ to HfO₂, which should shift nothing, yet its vacuum step lies 0.26 ± 0.05 V from that of the stack with no layer, for an unknown cause. So the zero of these shifts is unsure by about that much, and those from the blank were mostly more negative than the measured ones.", "threshold_shift_of_all_cells_V": {"mean": -0.675, "standard_error": 0.064, "cells": 128, "mean_from_the_stack_with_no_layer": -0.411}, "r2SCAN": {"vacuum_step_hafnia_less_silica_eV": -1.892, "slab_gap_eV": 3.614, "highest_filled_state_shares": {"O": 0.95, "Si": 0.02, "Hf": 0.0, "Pm": 0.01, "La": 0.01}, "lowest_empty_state_shares": {"O": 0.4, "Si": 0.0, "Hf": 0.59, "Pm": 0.01, "La": 0.0}, "threshold_shift_V": 0.475, "largest_force_left_eV_per_angstrom": 0.077, "dopants": {"La": {"effective_coordination_number": 5.55, "oxygen_bond_angstrom": 2.421, "share_of_its_oxygens_on_Si": 0.45, "share_of_its_oxygens_on_Hf": 0.6}, "Pm": {"effective_coordination_number": 5.66, "oxygen_bond_angstrom": 2.359, "share_of_its_oxygens_on_Si": 0.44, "share_of_its_oxygens_on_Hf": 0.44}}, "Si_O_Si_bridges": 40, "oxygens_on_one_Si": 16, "O_O_bonds": 0}, "structure_from_the_learned_potentials": {"cell_angstrom": [10.5, 10.5, 30.0], "elements": "O O O O O O Si O O O O O Si Si O O Si O O Si O O Si Si O O O Si O Si Si O O O O O Si O O O Si O O Si Si Si O Si Si Si Si Si O O Si Si O O O O O Si O O Si O O O O O O O Hf O Hf Hf O Hf Hf Hf O Hf O O O O O O O Hf Hf O Hf Hf O O O O Hf O O O Hf O O O O Hf O O O O O Hf O O O Hf Hf Hf O Hf O O O Hf Hf O O O O O O O O O O Hf Hf O O O Hf O Pm O Pm O O Pm O La La Pm O O La O La O O O O O", "tags": "11011101000011110100001111110101011001101010001011111001111110011000000121112121222212212121211121221121211211122111211112222122112212222121112211111111111111111111", "positions_angstrom": [[6.371, 5.076, 14.354], [4.776, 9.83, 15.27], [5.738, 10.232, 6.517], [9.426, 6.345, 14.639], [9.632, 4.285, 12.414], [5.046, 2.231, 9.951], [6.43, 6.566, 7.745], [1.766, 4.058, 12.026], [1.25, 0.537, 7.63], [0.655, 1.933, 5.51], [3.642, 8.702, 6.955], [6.142, 5.999, 9.267], [6.93, 0.259, 12.324], [4.833, 6.324, 10.159], [10.046, 1.361, 9.336], [6.05, 7.879, 13.972], [0.728, 7.141, 8.146], [2.318, 1.998, 9.564], [9.621, 7.134, 5.6], [8.644, 1.46, 8.485], [10.139, 5.967, 7.904], [3.02, 0.403, 5.837], [2.995, 5.058, 11.863], [5.82, 8.515, 15.481], [6.709, 9.197, 11.804], [7.26, 1.13, 11.028], [2.643, 0.018, 13.646], [0.457, 3.484, 12.862], [0.461, 9.756, 5.405], [5.592, 8.244, 12.458], [0.999, 1.764, 8.667], [3.896, 5.046, 10.487], [2.16, 6.698, 7.494], [0.891, 7.345, 9.759], [6.736, 3.774, 11.323], [4.944, 6.432, 7.031], [1.363, 0.512, 6.014], [2.469, 8.899, 15.78], [7.878, 3.588, 18.746], [7.773, 0.113, 8.258], [3.776, 1.264, 9.728], [8.379, 9.39, 6.088], [10.309, 8.77, 14.53], [7.14, 9.61, 7.145], [4.124, 10.233, 6.895], [3.674, 7.267, 7.666], [5.607, 0.774, 13.055], [10.28, 2.947, 6.495], [1.258, 7.567, 11.312], [3.169, 10.214, 15.174], [2.997, 9.885, 12.177], [6.624, 2.486, 10.38], [9.226, 5.382, 17.167], [0.056, 8.493, 7.551], [9.87, 8.713, 6.098], [4.816, 4.595, 14.421], [1.171, 6.863, 17.072], [1.684, 9.105, 11.611], [4.089, 4.761, 13.0], [10.484, 7.251, 12.305], [0.388, 1.904, 12.693], [9.252, 5.818, 6.548], [8.962, 2.128, 7.033], [4.088, 8.754, 12.507], [0.076, 7.308, 13.946], [9.746, 4.379, 5.904], [3.961, 7.389, 9.261], [6.796, 8.162, 7.809], [7.65, 5.815, 6.953], [4.055, 0.388, 8.388], [0.745, 3.134, 7.81], [3.565, 0.349, 11.044], [5.151, 6.675, 23.065], [3.066, 4.44, 19.426], [0.33, 5.199, 15.835], [1.522, 5.767, 18.839], [5.15, 2.791, 24.539], [8.78, 5.497, 19.373], [3.4, 4.087, 24.169], [5.174, 0.23, 19.177], [1.651, 2.792, 24.541], [6.902, 9.338, 24.166], [10.401, 0.308, 22.78], [6.9, 2.838, 22.584], [5.07, 9.366, 20.806], [5.153, 8.044, 24.536], [5.15, 10.484, 24.591], [1.68, 2.018, 20.954], [3.399, 2.837, 22.584], [3.551, 2.828, 20.484], [3.401, 9.338, 24.166], [1.7, 9.421, 20.403], [6.898, 4.088, 24.168], [10.33, 2.762, 20.461], [5.297, 1.608, 20.827], [0.165, 4.537, 19.697], [3.401, 0.31, 22.777], [1.552, 4.396, 17.23], [8.649, 6.674, 23.066], [10.404, 8.088, 22.58], [3.702, 9.485, 18.647], [8.604, 7.202, 20.905], [10.401, 9.335, 24.168], [5.026, 6.876, 20.832], [3.402, 5.56, 22.779], [9.827, 9.495, 19.112], [8.582, 1.646, 20.837], [1.65, 6.674, 23.064], [3.753, 5.319, 15.453], [0.041, 1.826, 18.755], [10.239, 6.919, 19.01], [8.651, 8.043, 24.537], [8.65, 10.484, 24.595], [7.054, 3.067, 20.529], [6.895, 6.452, 19.042], [6.111, 1.287, 17.752], [10.402, 2.835, 22.586], [3.013, 7.052, 16.214], [0.011, 8.272, 20.466], [6.726, 8.089, 20.428], [1.427, 6.572, 14.589], [5.152, 1.424, 23.066], [3.402, 8.087, 22.582], [1.65, 5.233, 24.592], [5.15, 5.234, 24.593], [4.95, 5.56, 19.142], [1.651, 1.424, 23.068], [8.652, 2.793, 24.541], [5.001, 7.506, 16.401], [5.32, 4.132, 20.513], [8.647, 5.233, 24.595], [6.899, 5.56, 22.779], [1.717, 6.859, 20.772], [6.904, 8.088, 22.581], [1.65, 8.042, 24.535], [6.903, 0.312, 22.778], [1.652, 10.483, 24.594], [3.387, 8.314, 20.331], [10.4, 4.088, 24.17], [3.51, 1.662, 18.877], [3.372, 6.834, 18.522], [8.49, 4.372, 21.03], [8.653, 1.425, 23.069], [10.398, 5.56, 22.781], [10.164, 0.681, 14.39], [4.963, 3.094, 15.059], [7.324, 4.19, 16.467], [5.551, 6.882, 11.54], [6.971, 9.586, 19.155], [6.4, 1.133, 15.135], [2.441, 6.591, 11.82], [1.537, 0.124, 18.264], [7.765, 5.376, 12.412], [8.5, 0.886, 18.101], [0.608, 3.739, 14.521], [8.085, 0.336, 13.468], [9.394, 8.245, 16.779], [2.749, 0.96, 16.095], [3.452, 3.118, 16.9], [5.309, 4.428, 17.61], [10.134, 10.375, 16.681], [7.2, 9.126, 16.04], [8.335, 2.168, 15.946], [7.614, 2.584, 9.09]]}, "structure_after_r2SCAN": {"cell_angstrom": [10.5, 10.5, 30.0], "elements": "O O O O O O Si O O O O O Si Si O O Si O O Si O O Si Si O O O Si O Si Si O O O O O Si O O O Si O O Si Si Si O Si Si Si Si Si O O Si Si O O O O O Si O O Si O O O O O O O Hf O Hf Hf O Hf Hf Hf O Hf O O O O O O O Hf Hf O Hf Hf O O O O Hf O O O Hf O O O O Hf O O O O O Hf O O O Hf Hf Hf O Hf O O O Hf Hf O O O O O O O O O O Hf Hf O O O Hf O Pm O Pm O O Pm O La La Pm O O La O La O O O O O", "tags": "11011101000011110100001111110101011001101010001011111001111110011000000121112121222212212121211121221121211211122111211112222122112212222121112211111111111111111111", "positions_angstrom": [[6.285, 5.04, 14.392], [4.58, 9.813, 15.243], [5.738, 10.232, 6.517], [9.25, 6.374, 14.54], [9.598, 4.216, 12.389], [5.021, 2.198, 9.977], [6.43, 6.566, 7.745], [1.726, 3.925, 12.019], [1.25, 0.537, 7.63], [0.655, 1.933, 5.51], [3.642, 8.702, 6.955], [6.142, 5.999, 9.267], [6.753, 0.199, 12.296], [4.799, 6.274, 10.137], [10.045, 1.363, 9.332], [5.916, 7.856, 13.967], [0.728, 7.141, 8.146], [2.313, 1.998, 9.563], [9.621, 7.134, 5.6], [8.644, 1.46, 8.485], [10.139, 5.967, 7.904], [3.02, 0.403, 5.837], [2.934, 4.955, 11.812], [5.599, 8.484, 15.459], [6.55, 9.149, 11.757], [7.202, 1.079, 11.043], [2.526, -0.009, 13.575], [0.396, 3.374, 12.853], [0.461, 9.756, 5.405], [5.47, 8.177, 12.441], [0.999, 1.764, 8.667], [3.829, 5.007, 10.423], [2.16, 6.698, 7.494], [0.867, 7.296, 9.748], [6.699, 3.727, 11.339], [4.944, 6.432, 7.031], [1.363, 0.512, 6.014], [2.291, 8.804, 15.663], [7.627, 3.494, 18.637], [7.773, 0.113, 8.258], [3.753, 1.238, 9.73], [8.379, 9.39, 6.088], [10.166, 8.778, 14.43], [7.14, 9.61, 7.145], [4.124, 10.233, 6.895], [3.674, 7.267, 7.666], [5.426, 0.734, 12.996], [10.28, 2.947, 6.495], [1.201, 7.491, 11.299], [2.961, 10.151, 15.106], [2.907, 9.832, 12.134], [6.598, 2.444, 10.387], [8.893, 5.275, 17.007], [0.056, 8.493, 7.551], [9.87, 8.713, 6.098], [4.74, 4.526, 14.367], [0.878, 6.83, 16.956], [1.611, 9.03, 11.576], [4.074, 4.635, 12.912], [10.38, 7.204, 12.235], [0.263, 1.796, 12.76], [9.252, 5.818, 6.548], [8.962, 2.128, 7.033], [3.966, 8.676, 12.494], [-0.062, 7.307, 13.868], [9.746, 4.379, 5.904], [3.961, 7.389, 9.261], [6.796, 8.162, 7.809], [7.65, 5.815, 6.953], [4.055, 0.388, 8.388], [0.745, 3.134, 7.81], [3.5, 0.265, 10.991], [4.829, 6.664, 22.933], [2.77, 4.434, 19.33], [0.068, 5.145, 15.734], [1.226, 5.746, 18.728], [4.828, 2.78, 24.406], [8.466, 5.439, 19.216], [3.078, 4.076, 24.036], [4.883, 0.21, 19.045], [1.329, 2.78, 24.409], [6.58, 9.327, 24.034], [10.079, 0.297, 22.648], [6.578, 2.826, 22.452], [4.757, 9.344, 20.676], [4.831, 8.032, 24.404], [4.828, 10.472, 24.458], [1.358, 2.002, 20.811], [3.076, 2.825, 22.451], [3.241, 2.812, 20.352], [3.079, 9.326, 24.034], [1.385, 9.372, 20.262], [6.576, 4.076, 24.036], [9.999, 2.737, 20.32], [4.987, 1.579, 20.703], [-0.143, 4.505, 19.554], [3.079, 0.298, 22.644], [1.339, 4.405, 17.113], [8.326, 6.662, 22.934], [10.082, 8.077, 22.448], [3.411, 9.462, 18.524], [8.298, 7.18, 20.792], [10.079, 9.324, 24.035], [4.713, 6.854, 20.705], [3.08, 5.549, 22.647], [9.493, 9.465, 19.0], [8.262, 1.603, 20.718], [1.328, 6.662, 22.932], [3.609, 5.231, 15.343], [-0.311, 1.798, 18.632], [9.902, 6.883, 18.866], [8.329, 8.031, 24.405], [8.328, 10.473, 24.463], [6.737, 3.019, 20.395], [6.598, 6.442, 18.93], [5.859, 1.26, 17.621], [10.079, 2.824, 22.454], [2.775, 6.955, 16.107], [-0.319, 8.23, 20.331], [6.427, 8.069, 20.301], [1.252, 6.511, 14.508], [4.83, 1.413, 22.934], [3.08, 8.075, 22.449], [1.328, 5.222, 24.459], [4.828, 5.222, 24.461], [4.663, 5.527, 19.018], [1.328, 1.412, 22.936], [8.33, 2.782, 24.409], [4.756, 7.459, 16.332], [5.021, 4.098, 20.39], [8.325, 5.222, 24.462], [6.577, 5.548, 22.646], [1.398, 6.833, 20.641], [6.582, 8.077, 22.448], [1.328, 8.031, 24.403], [6.581, 0.3, 22.646], [1.329, 10.472, 24.462], [3.084, 8.292, 20.189], [10.078, 4.076, 24.038], [3.233, 1.655, 18.744], [3.083, 6.794, 18.381], [8.158, 4.35, 20.892], [8.33, 1.414, 22.937], [10.076, 5.548, 22.648], [9.84, 0.624, 14.384], [4.921, 3.018, 15.028], [7.056, 3.963, 16.43], [5.466, 6.802, 11.552], [6.699, 9.603, 19.085], [6.192, 1.01, 15.068], [2.35, 6.482, 11.824], [1.23, 0.125, 18.167], [7.736, 5.323, 12.408], [8.228, 0.782, 18.01], [0.518, 3.676, 14.504], [7.85, 0.227, 13.502], [9.152, 8.177, 16.66], [2.504, 0.885, 16.031], [3.22, 3.068, 16.739], [5.078, 4.351, 17.54], [9.868, 10.334, 16.606], [6.954, 9.136, 16.042], [8.102, 2.016, 15.857], [7.603, 2.559, 9.111]]}, "notes_on_the_results": {"known_limit": "Where our DFT code holds a lanthanide's 4f shell in the core, it uses pslibrary's PAW files with an added f projector. That projector was set by agreement with VASP, so a repeat in VASP isn't wholly independent. "}, "run_times": ["melt and quench of 2 cells with the learned potential PET-MAD, 64 runs (164 atoms): 2,078 to 4,706 s each on 4 vCPUs (AMD EPYC, Intel Xeon).", "r²SCAN relaxation in our DFT code, 128 runs (164 atoms): 149 to 1,070 s each on 16 vCPUs (AMD EPYC, Intel Xeon).", "HSE06 single point in our DFT code, 4 runs (164 atoms): 526 to 915 s each on 16 vCPUs (AMD EPYC, Intel Xeon)."]}